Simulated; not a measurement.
{"formula": "Ti2CrGe2", "space_group": "P4/mbm", "property": "magnetocrystalline anisotropy and orbital moments", "method": {"name": "r²SCAN with spin–orbit coupling, in the projected form, by second variation, summed by tetrahedra, without the spins' canting", "program": "dft", "known_error": "On 20 ferromagnetic metals in our tests, given their measured structures and orders, it had the measured easy direction for 16 and the anisotropy constant within a factor of two for 10, but another order can reverse its sign. r²SCAN has no unique form for spins that can tilt. On 60 random magnets with small cells, in the DFT code but with smearing, older PAW data and coarser k-meshes, the spin–orbit part in its multicollinear form, which we trust less, differed from the projected form's by a median of 21%, and had the other sign for 6."}, "notes": ["The anisotropy is for 0 K, and includes the dipolar energy. We haven't tested the orbital moments against measurements.", "The remaining notes are on the crystal's structure and ground state.", "r²SCAN puts the magnetic metals Cr, Fe and Co too low in energy beside many of their compounds, so one that has been made can seem unstable, most of all where that element is among its competing phases.", "r²SCAN can give a metal moments that are too large, or that the real one lacks, and can choose the wrong order."], "structure": {"cell": {"a": 6.513, "c": 3.662}, "sites": [["Ti", "4g", 0.1675, 0.6675, 0], ["Cr", "2b", 0, 0, 0.5], ["Ge", "4h", 0.3634, 0.8634, 0.5]], "relaxed_in": "r²SCAN", "starting_structure": "a calculated one from the Alexandria database"}, "values": {"anisotropy_constant_MJ_per_m3": 0.21, "anisotropy_energy_meV_per_magnetic_atom": 0.1, "easy_axis": "c", "direction_is_clear_of_the_k_point_error": true, "spin_magnetisation_T": 0.17, "orbital_moments_μB": {"spins along c": {"Ti": -0.015, "Cr": -0.014}, "spins along a": {"Ti": -0.012, "Cr": -0.015}}}, "ground_state": {"method": "r²SCAN", "program": "dft", "energy_above_hull_meV_per_atom": 58, "magnetic_order": "ferrimagnetic"}, "notes_on_the_results": {"notes": ["Spin–orbit coupling is added to the collinear state by second variation. In r²SCAN the spin moments within atomic spheres are Ti −0.59, Cr 2.59 μB. The magnetic atoms are taken to be those of Cr.", "The easy axis is c. Spins at right angles to it, along a, cost 0.103 meV per magnetic atom more, so K = 0.213 MJ/m³, to within about 0.006 from the k-points and how they are summed.", "In meV per magnetic atom, the energy along a less that along c is made of +0.090 from spin–orbit coupling in second variation with smearing, +0.004 from removing the smearing and +0.009 from the dipolar fields between the atoms (without a sample's shape). Half the change in each element's spin–orbit energy is Ti +0.015, Cr +0.103, Ge −0.027. That splits what two elements cause together equally between them, and would add up to the first part if second order were exact.", "Orbital moments are means over a site's atoms, projected on orthogonalised (Löwdin) atomic orbitals, in second variation, and positive where parallel to the atom's spin.", "The anisotropy field 2|K|/M would be 3.16 T and the hardness 3.05, but no field, magnetic hardness or energy product is given as a value where μ₀M is under 0.2 T.", "The dipolar part is summed over the spin density of the run without spin–orbit coupling. It leaves out each atom's field on itself, taking an atom to be all the points that lie nearest to it. With touching spheres as the atoms, it would be +0.011 meV per magnetic atom, in place of +0.009.", "In its projected form, r²SCAN sees the spin density only along the direction that is being tested, so a tilt of the spins away from that direction has no exchange field. Symmetry lets the spins cant when they lie along some of these directions. The projected form leaves out the energy of that canting, which can exceed the whole anisotropy, and reverse its sign.", "The finest k-mesh has 2,000 points. The directions' energies are summed on it by tetrahedra, which have no smearing but converge more slowly with the k-mesh. The density, the spin and orbital moments and the elements' shares have a Gaussian smearing of 0.1 eV. The PAW data and the cutoff, of 528 eV, are the defaults of the DFT code."]}, "run_times": {"this_property": ["r²SCAN single point (10 atoms, 250 k-points, spin-polarised): 22 s on 4 vCPUs (Intel Xeon).", "NumPy and SciPy, dipolar sum over the spin density: 6 s on 4 vCPUs (Intel Xeon).", "r²SCAN single point with force-theorem magnetic anisotropy, continued from the converged state (10 atoms, 250 k-points, 2,000-point k-mesh for the non-self-consistent bands, spin-polarised): 2.7 min on 4 vCPUs (Intel Xeon).", "Together these used 13 vCPU-minutes."]}}